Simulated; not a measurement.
{"formula": "V2IrPd", "space_group": "Pmmn", "property": "relaxed structure and formation energy", "method": {"name": "r²SCAN", "program": "dft", "known_error": "On magnetic metals in our tests, it missed measured formation enthalpies by 0.08 eV per atom and volumes by 2% on average. Its competing phases and elements may have used any of our builds. Put on one zero, their energies agreed within 0.13 meV per atom in nine of ten, but about one magnetic run in fifty ended in another state."}, "notes": ["A learned potential took the relaxation's first steps, and DFT finished it. No distortion of lower symmetry was looked for, except any that an order of spins or orbitals brings, so the crystal may be unstable against one.", "The values with spin–orbit coupling rest on a further run, with no atom moved and the spins started along c. All the others leave it out.", "The hull is built from a list of measured and predicted phases of these elements, in the same method. Most of those were relaxed by a learned potential and then loosely by DFT, which in a few left the potential's cell as it was.", "In our tests the cohesive energies of 22 transition metals missed by 0.4 eV per atom on average, and a compound carries its elements' errors in proportion.", "The states at the Fermi level are averaged over about 0.1 eV.", "The formation energy is relative to bcc V, fcc Ir and fcc Pd (ferromagnetic in r²SCAN, unlike the real metal; the moments lower that metal by about 10 meV per Pd atom).", "Our list of phases has no other structure of this formula, so none was compared.", "r²SCAN can give a metal moments that are too large, or that the real one lacks, and can choose the wrong order."], "caution": "Some of these results are doubtful; see the notes after them.", "structure": {"origin_choice": 2, "cell": {"a": 4.37, "b": 5.474, "c": 4.683}, "sites": [["V", "4e", 0.25, 0.5053, 0.1793], ["Ir", "2a", 0.25, 0.25, 0.6945], ["Pd", "2b", 0.25, 0.75, 0.6726]], "relaxed_in": "r²SCAN", "before_relaxation": {"source": "a calculated one from the Alexandria database", "space_group": "Pmmn", "origin_choice": 2, "cell": {"a": 4.388, "b": 5.438, "c": 4.729}, "sites": [["V", "4e", 0.25, 0.5027, 0.1761], ["Ir", "2a", 0.25, 0.25, 0.7001], ["Pd", "2b", 0.25, 0.75, 0.6701]]}}, "values": {"formation_energy_eV_per_atom": -0.401, "energy_above_hull_meV_per_atom": 84, "cohesive_energy_eV_per_atom": 5.54, "band_gap_eV": 0.0, "states_at_fermi_level_per_eV_per_atom": 0.67, "unenhanced_sommerfeld_coefficient_mJ_per_K2_per_mol_of_atoms": 1.57, "density_g_per_cm3": 11.87, "volume_Å3_per_atom": 14.0, "magnetic_order": "antiferromagnetic", "kind_of_order_is_decided_in_this_method": true, "net_moment_μB_per_formula_unit": 0.0, "formation_energy_with_spin_orbit_eV_per_atom": -0.401, "band_gap_with_spin_orbit_eV": 0.0, "states_at_fermi_level_with_spin_orbit_per_eV_per_atom": 0.68, "dimensions_of_bonding": 3, "is_polar": false, "nearest_neighbours_Å": {"V–Ir": 2.63, "V–Pd": 2.67}, "neighbours": {"V": "4 Ir (2 at 2.63, 1 at 2.67 and 1 at 2.79 Å), 4 Pd (1 at 2.67, 2 at 2.68 and 1 at 2.72 Å) and 4 V (1 at 2.68, 2 at 2.76 and 1 at 2.80 Å) [anticuboctahedron]", "Ir": "8 V (4 at 2.63, 2 at 2.67 and 2 at 2.79 Å) and 4 Pd (2 at 2.74 and 2 at 2.78 Å) [anticuboctahedron]", "Pd": "8 V (2 at 2.67, 4 at 2.68 and 2 at 2.72 Å) and 4 Ir (2 at 2.74 and 2 at 2.78 Å) [anticuboctahedron]"}, "shortest_distances_of_other_pairs_Å": {"Pd–Pd": 3.86, "Ir–Ir": 3.95}, "lowest_mixture_of_other_formulas": [{"formula": "VIr", "space_group": "Cmmm", "share_of_atoms": 0.375, "formation_energy_eV_per_atom": -0.605, "structure_is_from": "the Materials Project"}, {"formula": "VPd2", "space_group": "Immm", "share_of_atoms": 0.375, "formation_energy_eV_per_atom": -0.314, "structure_is_from": "the Materials Project"}, {"formula": "V3Ir", "space_group": "Pm-3n", "share_of_atoms": 0.25, "formation_energy_eV_per_atom": -0.563, "structure_is_from": "the Materials Project"}], "energy_above_that_mixture_meV_per_atom": 84}, "notes_on_the_results": {"notes": ["In its magnetic order, a distortion shifts atoms by up to 0.02 Å, which is averaged out in the structure that is given."]}, "run_times": {"relaxation_and_ground_state": ["The learned potential PET-OMat, first guess at the structure, which DFT may not use (8 atoms): 9 s on 4 vCPUs (AMD EPYC).", "r²SCAN single point, 8 runs (8 atoms): from 10 s (96 k-points, spin-polarised) to 47 s (300 k-points, spin-polarised, light settings) on 4 vCPUs (Intel Xeon), summing to 3.5 min.", "r²SCAN single point, 16 runs (spin-polarised): from 11 s (16 atoms, 150 k-points, light settings) to 55 s (16 atoms, 432 k-points) on 16 vCPUs, summing to 5.9 min.", "r²SCAN relaxation, 3 runs (spin-polarised): from 12 s (8 atoms, 360 k-points, 6 steps) to 80 s (16 atoms, 180 k-points, 7 steps) on 16 vCPUs, summing to 2.7 min.", "r²SCAN single point (8 atoms, 300 k-points, spin-polarised, light settings): 3.2 min on 4 vCPUs (Intel Xeon).", "r²SCAN single point with band energies (16 atoms, 432 k-points, bands at 282 k-points, spin-polarised): 1.8 min on 16 vCPUs (Intel Xeon).", "r²SCAN single point with density of states (16 atoms, 84 k-points, 672-point k-mesh for the density of states, spin-polarised): 58 s on 16 vCPUs (Intel Xeon).", "r²SCAN+SOC single point with density of states (16 atoms, 84 k-points, 672-point k-mesh for the density of states): 2.5 min on 16 vCPUs (Intel Xeon).", "Together these used 4.1 vCPU-hours."]}}